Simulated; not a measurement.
{"formula": "GdCoAl4Si2", "space_group": "P4/mmm", "property": "relaxed structure and formation energy", "method": {"name": "r²SCAN", "program": "dft", "known_error": "On alloys and other crystals with few anions or none in our tests, it missed measured formation enthalpies by 0.05 eV per atom and volumes by 1.5% on average. Its competing phases and elements may have used any of our builds. Put on one zero, their energies agreed within 0.13 meV per atom in nine of ten, but about one magnetic run in fifty ended in another state."}, "notes": ["A learned potential took the relaxation's first steps, and DFT finished it. No distortion of lower symmetry was looked for, except any that an order of spins or orbitals brings, so the crystal may be unstable against one.", "The hull is built from a list of measured and predicted phases of these elements, in the same method. Most of those were relaxed by a learned potential and then loosely by DFT, which in a few left the potential's cell as it was.", "In our tests the cohesive energies of 22 transition metals missed by 0.4 eV per atom on average, and a compound carries its elements' errors in proportion.", "The states at the Fermi level are averaged over about 0.1 eV.", "Our list of phases has no other structure of this formula, so none was compared.", "r²SCAN puts the magnetic metals Cr, Fe and Co too low in energy beside many of their compounds, so one that has been made can seem unstable, most of all where that element is among its competing phases. In our tests, the formation energies of CoSb, Co₂P, Zr₂Co, HfCo₂, FeGe, FeSi and Cr₃Si lay about 0.1 to 0.2 eV per atom above measured ones, but those of Pt's alloys with Cr or Fe (CrPt₃, FePt, FePt₃ and Fe₃Pt) lay about as far below.", "r²SCAN can choose the wrong magnetic order in a metal."], "values": {"formation_energy_eV_per_atom": -0.428, "energy_above_hull_meV_per_atom": 14, "cohesive_energy_eV_per_atom": 4.48, "band_gap_eV": 0.0, "states_at_fermi_level_per_eV_per_atom": 0.21, "unenhanced_sommerfeld_coefficient_mJ_per_K2_per_mol_of_atoms": 0.49, "density_g_per_cm3": 4.72, "volume_Å3_per_atom": 16.72, "magnetic_order": "antiferromagnetic", "kind_of_order_is_decided_in_this_method": true, "net_moment_μB_per_formula_unit": 0.0, "dimensions_of_bonding": 3, "is_polar": false, "nearest_neighbours_Å": {"Si–Si": 2.3, "Co–Al": 2.41, "Gd–Si": 3.1}, "neighbours": {"Gd": "8 Si at 3.10 Å and 8 Al at 3.42 Å", "Co": "8 Al at 2.41 Å [cube]", "Al": "2 Co at 2.41 Å, 5 Al (1 at 2.58 and 4 at 2.88 Å), 2 Si at 2.59 Å and 2 Gd at 3.42 Å", "Si": "1 Si at 2.30 Å, 4 Al at 2.59 Å and 4 Gd at 3.10 Å"}, "lowest_mixture_of_other_formulas": [{"formula": "Gd2CoAl4Si2", "space_group": "I4/mmm", "share_of_atoms": 0.562, "formation_energy_eV_per_atom": -0.615, "structure_is_by_analogy": true}, {"formula": "Co2Al9", "space_group": "P2_1/c", "share_of_atoms": 0.279, "formation_energy_eV_per_atom": -0.283, "structure_is_from": "the Materials Project"}, {"formula": "Si", "share_of_atoms": 0.113}, {"formula": "Co6Al11Si6", "space_group": "P2_1/c", "share_of_atoms": 0.045, "formation_energy_eV_per_atom": -0.366}], "energy_above_that_mixture_meV_per_atom": 14}, "structure": {"cell": {"a": 4.069, "c": 8.08}, "sites": [["Gd", "1a", 0, 0, 0], ["Co", "1b", 0, 0, 0.5], ["Al", "4i", 0, 0.5, 0.3401], ["Si", "2h", 0.5, 0.5, 0.1422]], "relaxed_in": "r²SCAN", "before_relaxation": {"source": "a guess, made by putting other elements into another crystal's structure, and relaxing or resizing it with learned potentials", "space_group": "P4/mmm", "cell": {"a": 4.048, "c": 8.115}, "sites": [["Gd", "1a", 0, 0, 0], ["Co", "1b", 0, 0, 0.5], ["Al", "4i", 0, 0.5, 0.3402], ["Si", "2h", 0.5, 0.5, 0.1422]]}}, "notes_on_the_results": {"notes": ["The formation energy is relative to ferromagnetic hcp Gd, ferromagnetic fcc Co (lower in r²SCAN than its usual form), fcc Al and diamond Si.", "The relaxed crystal is itself among the listed phases, one built by analogy with a form of CeRhAl₄Si₂.", "Its electrons could fill whole bands, but these overlap the next by at least 0.80 eV."]}, "run_times": {"relaxation_and_ground_state": ["The learned potential PET-OMat, first guess at the structure, which DFT may not use (8 atoms): 9 s on 4 vCPUs (Intel Xeon).", "r²SCAN single point, 7 runs (8 atoms, spin-polarised): from 10 s (64 k-points) to 31 s (800 k-points) on 4 vCPUs (Intel Xeon), summing to 2.0 min.", "r²SCAN single point, 6 runs (16 atoms, spin-polarised): from 10 s (200 k-points, light settings) to 27 s (400 k-points) on 16 vCPUs (Intel Xeon), summing to 1.7 min.", "r²SCAN relaxation (8 atoms, 294 k-points, spin-polarised, 5 steps): 10 s on 16 vCPUs (Intel Xeon).", "r²SCAN single point with band energies (16 atoms, 400 k-points, bands at 154 k-points, spin-polarised): 25 s on 16 vCPUs (Intel Xeon).", "Together these used 45 vCPU-minutes."]}}